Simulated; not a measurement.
{"series": "A free film of a compound in the phase tetragonal (P4₂/nmc) with (110) faces, 6 layers of cations thick, at its crystal's own lattice, with 2 × (O replaced by NH) on each face of the cell", "what_changes": "the compound", "about": "These values are gathered from the members' own records, and the series may have further members that aren't given here. A pair of members is compared in the methods that have both. The methods disagree on it if two put it in opposite orders, each by more than any stated margin, and it's otherwise too close to tell if one is within that margin. Signs are counted likewise. A percentage is null where the mean size is within the margin. Agreement between methods doesn't show that they're right.", "quantities": [{"quantity": "the mean surface energy of its two faces, against free NH3 and H2O at 0 K, in J/m²", "methods_and_checks": ["Single points, in VASP unless another code is named, on r²SCAN+rVV10 structures that the learned potential PET-MAD searched, at 0 K with static nuclei. One-shot HSE06 is HSE06's energy and levels on r²SCAN+rVV10's orbitals, without self-consistency. It hasn't been checked against measurements. A search with twice the effort, from another seed, found a lower form, by over 0.02 J/m², in 3 of 34 films with an ending or moved ions that keep their phase. The largest gain was 0.09 J/m², or 8% of their mean surface energy. The records give the forms so found, but a film with no such start may have missed as much."], "members": [{"member": "HfO2", "note": "A film that we count as having left this phase is 0.53 J/m² lower in r²SCAN+rVV10. Any faces with which it leaves its phase are passed over, so its faces needn't be those that it has at other thicknesses.", "r²SCAN+rVV10": 3.388, "r²SCAN": 3.156, "PBEsol": 2.901, "LDA": 3.18, "one-shot HSE06": 2.876, "HSE06": 2.869}, {"member": "ZrO2", "note": "A film that we count as having left this phase is 0.33 J/m² lower in r²SCAN+rVV10. Any faces with which it leaves its phase are passed over, so its faces needn't be those that it has at other thicknesses. The bare film that its change counts from is only metastable, 0.54 J/m² over one that has left the phase, in r²SCAN+rVV10.", "r²SCAN+rVV10": 3.241, "r²SCAN": 3.027, "PBEsol": 2.794, "LDA": 3.079, "one-shot HSE06": 2.786, "HSE06": 2.788}, {"member": "Hf0.5Zr0.5O2", "note": "A film that we count as having left this phase is 0.40 J/m² lower in r²SCAN+rVV10. Any faces with which it leaves its phase are passed over, so its faces needn't be those that it has at other thicknesses. The bare film that its change counts from is only metastable, 0.64 J/m² over one that has left the phase, in r²SCAN+rVV10.", "r²SCAN+rVV10": 3.27, "r²SCAN": 3.046, "PBEsol": 2.815, "LDA": 3.097, "one-shot HSE06": 2.79, "HSE06": 2.787}], "agreement": {"margin": 0.02, "all methods": {"on_each_member's_sign": {"agree": 3, "disagree": 0}, "on_each_pair's_order": {"agree": 2, "disagree": 0, "too_close_to_tell": 1}}, "r²SCAN against r²SCAN+rVV10": {"on_each_member's_sign": {"agree": 3, "disagree": 0}, "on_each_pair's_order": {"agree": 2, "disagree": 0, "too_close_to_tell": 1}, "mean_difference": -0.223, "mean_absolute_difference_as_percent_of_the_mean_size": 6.8, "mean_absolute_difference_in_changes_between_members_as_percent_of_their_mean_size": 12.2}, "PBEsol against r²SCAN+rVV10": {"on_each_member's_sign": {"agree": 3, "disagree": 0}, "on_each_pair's_order": {"agree": 3, "disagree": 0}, "mean_difference": -0.463, "mean_absolute_difference_as_percent_of_the_mean_size": 14.0, "mean_absolute_difference_in_changes_between_members_as_percent_of_their_mean_size": 27.2}, "LDA against r²SCAN+rVV10": {"on_each_member's_sign": {"agree": 3, "disagree": 0}, "on_each_pair's_order": {"agree": 2, "disagree": 0, "too_close_to_tell": 1}, "mean_difference": -0.181, "mean_absolute_difference_as_percent_of_the_mean_size": 5.5, "mean_absolute_difference_in_changes_between_members_as_percent_of_their_mean_size": 31.3}, "one-shot HSE06 against r²SCAN+rVV10": {"on_each_member's_sign": {"agree": 3, "disagree": 0}, "on_each_pair's_order": {"agree": 2, "disagree": 0, "too_close_to_tell": 1}, "mean_difference": -0.482, "mean_absolute_difference_as_percent_of_the_mean_size": 14.6, "mean_absolute_difference_in_changes_between_members_as_percent_of_their_mean_size": 38.8}, "HSE06 against r²SCAN+rVV10": {"on_each_member's_sign": {"agree": 3, "disagree": 0}, "on_each_pair's_order": {"agree": 2, "disagree": 0, "too_close_to_tell": 1}, "mean_difference": -0.485, "mean_absolute_difference_as_percent_of_the_mean_size": 14.7, "mean_absolute_difference_in_changes_between_members_as_percent_of_their_mean_size": 44.9}}}, {"quantity": "the film's energy over the compound's usual crystal, against free NH3 and H2O at 0 K, in meV per cation", "methods_and_checks": ["Single points, in VASP unless another code is named, on r²SCAN+rVV10 structures that the learned potential PET-MAD searched, at 0 K with static nuclei. One-shot HSE06 is HSE06's energy and levels on r²SCAN+rVV10's orbitals, without self-consistency. It hasn't been checked against measurements. A search with twice the effort, from another seed, found a lower form, by over 0.02 J/m², in 3 of 34 films with an ending or moved ions that keep their phase. The largest gain was 0.09 J/m², or 8% of their mean surface energy. The records give the forms so found, but a film with no such start may have missed as much."], "members": [{"member": "HfO2", "note": "A film that we count as having left this phase is 0.53 J/m² lower in r²SCAN+rVV10. Any faces with which it leaves its phase are passed over, so its faces needn't be those that it has at other thicknesses.", "r²SCAN+rVV10": 1044.2, "r²SCAN": 1001.2, "PBEsol": 919.4, "LDA": 974.8, "one-shot HSE06": 933.5, "HSE06": 930.8}, {"member": "ZrO2", "note": "A film that we count as having left this phase is 0.33 J/m² lower in r²SCAN+rVV10. Any faces with which it leaves its phase are passed over, so its faces needn't be those that it has at other thicknesses. The bare film that its change counts from is only metastable, 0.54 J/m² over one that has left the phase, in r²SCAN+rVV10.", "r²SCAN+rVV10": 952.8, "r²SCAN": 912.8, "PBEsol": 847.6, "LDA": 902.2, "one-shot HSE06": 863.2, "HSE06": 862.6}, {"member": "Hf0.5Zr0.5O2", "note": "A film that we count as having left this phase is 0.40 J/m² lower in r²SCAN+rVV10. Any faces with which it leaves its phase are passed over, so its faces needn't be those that it has at other thicknesses. The bare film that its change counts from is only metastable, 0.64 J/m² over one that has left the phase, in r²SCAN+rVV10.", "r²SCAN+rVV10": 987.1, "r²SCAN": 945.2, "PBEsol": 874.6, "LDA": 929.7, "one-shot HSE06": 887.0, "HSE06": 885.3}], "agreement": {"margin": 3.0, "all methods": {"on_each_member's_sign": {"agree": 3, "disagree": 0}, "on_each_pair's_order": {"agree": 3, "disagree": 0}}, "r²SCAN against r²SCAN+rVV10": {"on_each_member's_sign": {"agree": 3, "disagree": 0}, "on_each_pair's_order": {"agree": 3, "disagree": 0}, "mean_difference": -41.6, "mean_absolute_difference_as_percent_of_the_mean_size": 4.2, "mean_absolute_difference_in_changes_between_members_as_percent_of_their_mean_size": 3.3}, "PBEsol against r²SCAN+rVV10": {"on_each_member's_sign": {"agree": 3, "disagree": 0}, "on_each_pair's_order": {"agree": 3, "disagree": 0}, "mean_difference": -114.0, "mean_absolute_difference_as_percent_of_the_mean_size": 11.5, "mean_absolute_difference_in_changes_between_members_as_percent_of_their_mean_size": 21.4}, "LDA against r²SCAN+rVV10": {"on_each_member's_sign": {"agree": 3, "disagree": 0}, "on_each_pair's_order": {"agree": 3, "disagree": 0}, "mean_difference": -59.1, "mean_absolute_difference_as_percent_of_the_mean_size": 5.9, "mean_absolute_difference_in_changes_between_members_as_percent_of_their_mean_size": 20.6}, "one-shot HSE06 against r²SCAN+rVV10": {"on_each_member's_sign": {"agree": 3, "disagree": 0}, "on_each_pair's_order": {"agree": 3, "disagree": 0}, "mean_difference": -100.0, "mean_absolute_difference_as_percent_of_the_mean_size": 10.1, "mean_absolute_difference_in_changes_between_members_as_percent_of_their_mean_size": 23.1}, "HSE06 against r²SCAN+rVV10": {"on_each_member's_sign": {"agree": 3, "disagree": 0}, "on_each_pair's_order": {"agree": 3, "disagree": 0}, "mean_difference": -102.0, "mean_absolute_difference_as_percent_of_the_mean_size": 10.2, "mean_absolute_difference_in_changes_between_members_as_percent_of_their_mean_size": 25.4}}}, {"quantity": "the film's gap, in eV", "methods_and_checks": ["Single points, in VASP unless another code is named, on r²SCAN+rVV10 structures that the learned potential PET-MAD searched, at 0 K with static nuclei. One-shot HSE06 is HSE06's energy and levels on r²SCAN+rVV10's orbitals, without self-consistency. The crystals' ionisation energies in HSE06, one-shot or self-consistent, against 9 from photoemission on oxides and GaN: 7% off on average (our mark is 10%), and 3 are too large in size; the changes between them are 71% off (mark 50%), and 24 of 27 go the right way. This missed our marks. A search with twice the effort, from another seed, found a lower form, by over 0.02 J/m², in 3 of 34 films with an ending or moved ions that keep their phase. The largest gain was 0.09 J/m², or 8% of their mean surface energy. The records give the forms so found, but a film with no such start may have missed as much. With hydrogen on the faces, the levels depend on which of several nearly tied arrangements is lowest. In 33 of our first 94 watered films with several forms, those within 0.1 eV of each other differed by over 0.5 eV in the vacuum's step, and by up to 1.9 eV, or 30% of an ionisation energy. One-shot gaps are wider than self-consistent ones by 10% in TiO2, 32% in CeO2, and within 5% of them in our other compounds that had both."], "members": [{"member": "HfO2", "note": "A film that we count as having left this phase is 0.53 J/m² lower in r²SCAN+rVV10. Any faces with which it leaves its phase are passed over, so its faces needn't be those that it has at other thicknesses.", "r²SCAN+rVV10": 3.31, "one-shot HSE06": 4.33, "HSE06": 4.25}, {"member": "ZrO2", "note": "A film that we count as having left this phase is 0.33 J/m² lower in r²SCAN+rVV10. Any faces with which it leaves its phase are passed over, so its faces needn't be those that it has at other thicknesses. The bare film that its change counts from is only metastable, 0.54 J/m² over one that has left the phase, in r²SCAN+rVV10.", "r²SCAN+rVV10": 3.25, "one-shot HSE06": 4.25, "HSE06": 4.16}, {"member": "Hf0.5Zr0.5O2", "note": "A film that we count as having left this phase is 0.40 J/m² lower in r²SCAN+rVV10. Any faces with which it leaves its phase are passed over, so its faces needn't be those that it has at other thicknesses. The bare film that its change counts from is only metastable, 0.64 J/m² over one that has left the phase, in r²SCAN+rVV10.", "r²SCAN+rVV10": 3.29, "one-shot HSE06": 4.29, "HSE06": 4.21}], "agreement": {"margin": 0.05, "all methods": {"on_each_member's_sign": {"agree": 3, "disagree": 0}, "on_each_pair's_order": {"agree": 1, "disagree": 0, "too_close_to_tell": 2}}, "one-shot HSE06 against r²SCAN+rVV10": {"on_each_member's_sign": {"agree": 3, "disagree": 0}, "on_each_pair's_order": {"agree": 1, "disagree": 0, "too_close_to_tell": 2}, "mean_difference": 1.01, "mean_absolute_difference_as_percent_of_the_mean_size": 30.7, "mean_absolute_difference_in_changes_between_members_as_percent_of_their_mean_size": null}, "HSE06 against r²SCAN+rVV10": {"on_each_member's_sign": {"agree": 3, "disagree": 0}, "on_each_pair's_order": {"agree": 1, "disagree": 0, "too_close_to_tell": 2}, "mean_difference": 0.923, "mean_absolute_difference_as_percent_of_the_mean_size": 28.1, "mean_absolute_difference_in_changes_between_members_as_percent_of_their_mean_size": null}}}, {"quantity": "the crystal's ionisation energy through the film's faces, as their mean, in eV", "methods_and_checks": ["Single points, in VASP unless another code is named, on r²SCAN+rVV10 structures that the learned potential PET-MAD searched, at 0 K with static nuclei. One-shot HSE06 is HSE06's energy and levels on r²SCAN+rVV10's orbitals, without self-consistency. The crystals' ionisation energies in HSE06, one-shot or self-consistent, against 9 from photoemission on oxides and GaN: 7% off on average (our mark is 10%), and 3 are too large in size; the changes between them are 71% off (mark 50%), and 24 of 27 go the right way. This missed our marks. A search with twice the effort, from another seed, found a lower form, by over 0.02 J/m², in 3 of 34 films with an ending or moved ions that keep their phase. The largest gain was 0.09 J/m², or 8% of their mean surface energy. The records give the forms so found, but a film with no such start may have missed as much. With hydrogen on the faces, the levels depend on which of several nearly tied arrangements is lowest. In 33 of our first 94 watered films with several forms, those within 0.1 eV of each other differed by over 0.5 eV in the vacuum's step, and by up to 1.9 eV, or 30% of an ionisation energy. One-shot gaps are wider than self-consistent ones by 10% in TiO2, 32% in CeO2, and within 5% of them in our other compounds that had both."], "members": [{"member": "HfO2", "note": "A film that we count as having left this phase is 0.53 J/m² lower in r²SCAN+rVV10. Any faces with which it leaves its phase are passed over, so its faces needn't be those that it has at other thicknesses.", "r²SCAN+rVV10": 6.13, "one-shot HSE06": 6.84, "HSE06": 6.77}, {"member": "ZrO2", "note": "A film that we count as having left this phase is 0.33 J/m² lower in r²SCAN+rVV10. Any faces with which it leaves its phase are passed over, so its faces needn't be those that it has at other thicknesses. The bare film that its change counts from is only metastable, 0.54 J/m² over one that has left the phase, in r²SCAN+rVV10.", "r²SCAN+rVV10": 6.19, "one-shot HSE06": 6.91, "HSE06": 6.83}, {"member": "Hf0.5Zr0.5O2", "note": "A film that we count as having left this phase is 0.40 J/m² lower in r²SCAN+rVV10. Any faces with which it leaves its phase are passed over, so its faces needn't be those that it has at other thicknesses. The bare film that its change counts from is only metastable, 0.64 J/m² over one that has left the phase, in r²SCAN+rVV10.", "r²SCAN+rVV10": 6.08, "one-shot HSE06": 6.78, "HSE06": 6.69}], "agreement": {"margin": 0.05, "all methods": {"on_each_member's_sign": {"agree": 3, "disagree": 0}, "on_each_pair's_order": {"agree": 2, "disagree": 0, "too_close_to_tell": 1}}, "one-shot HSE06 against r²SCAN+rVV10": {"on_each_member's_sign": {"agree": 3, "disagree": 0}, "on_each_pair's_order": {"agree": 2, "disagree": 0, "too_close_to_tell": 1}, "mean_difference": 0.71, "mean_absolute_difference_as_percent_of_the_mean_size": 11.6, "mean_absolute_difference_in_changes_between_members_as_percent_of_their_mean_size": 18.2}, "HSE06 against r²SCAN+rVV10": {"on_each_member's_sign": {"agree": 3, "disagree": 0}, "on_each_pair's_order": {"agree": 2, "disagree": 0, "too_close_to_tell": 1}, "mean_difference": 0.63, "mean_absolute_difference_as_percent_of_the_mean_size": 10.3, "mean_absolute_difference_in_changes_between_members_as_percent_of_their_mean_size": 27.3}}}, {"quantity": "the energy of the change from the bare film, against free NH3 and H2O at 0 K, in eV for each (O replaced by NH)", "methods_and_checks": ["Single points, in VASP unless another code is named, on r²SCAN+rVV10 structures that the learned potential PET-MAD searched, at 0 K with static nuclei. One-shot HSE06 is HSE06's energy and levels on r²SCAN+rVV10's orbitals, without self-consistency. It hasn't been checked against measurements. A search with twice the effort, from another seed, found a lower form, by over 0.02 J/m², in 3 of 34 films with an ending or moved ions that keep their phase. The largest gain was 0.09 J/m², or 8% of their mean surface energy. The records give the forms so found, but a film with no such start may have missed as much."], "members": [{"member": "HfO2", "note": "A film that we count as having left this phase is 0.53 J/m² lower in r²SCAN+rVV10. Any faces with which it leaves its phase are passed over, so its faces needn't be those that it has at other thicknesses.", "r²SCAN+rVV10": 0.895, "r²SCAN": 0.938, "PBEsol": 0.793, "LDA": 0.752, "one-shot HSE06": 0.82, "HSE06": 0.817}, {"member": "ZrO2", "note": "A film that we count as having left this phase is 0.33 J/m² lower in r²SCAN+rVV10. Any faces with which it leaves its phase are passed over, so its faces needn't be those that it has at other thicknesses. The bare film that its change counts from is only metastable, 0.54 J/m² over one that has left the phase, in r²SCAN+rVV10.", "r²SCAN+rVV10": 0.911, "r²SCAN": 0.952, "PBEsol": 0.8, "LDA": 0.766, "one-shot HSE06": 0.826, "HSE06": 0.829}, {"member": "Hf0.5Zr0.5O2", "note": "A film that we count as having left this phase is 0.40 J/m² lower in r²SCAN+rVV10. Any faces with which it leaves its phase are passed over, so its faces needn't be those that it has at other thicknesses. The bare film that its change counts from is only metastable, 0.64 J/m² over one that has left the phase, in r²SCAN+rVV10.", "r²SCAN+rVV10": 0.882, "r²SCAN": 0.922, "PBEsol": 0.779, "LDA": 0.744, "one-shot HSE06": 0.8, "HSE06": 0.799}], "agreement": {"margin": 0.03, "all methods": {"on_each_member's_sign": {"agree": 3, "disagree": 0}, "on_each_pair's_order": {"agree": 0, "disagree": 0, "too_close_to_tell": 3}}, "r²SCAN against r²SCAN+rVV10": {"on_each_member's_sign": {"agree": 3, "disagree": 0}, "on_each_pair's_order": {"agree": 0, "disagree": 0, "too_close_to_tell": 3}, "mean_difference": 0.0413, "mean_absolute_difference_as_percent_of_the_mean_size": 4.6, "mean_absolute_difference_in_changes_between_members_as_percent_of_their_mean_size": null}, "PBEsol against r²SCAN+rVV10": {"on_each_member's_sign": {"agree": 3, "disagree": 0}, "on_each_pair's_order": {"agree": 0, "disagree": 0, "too_close_to_tell": 3}, "mean_difference": -0.105, "mean_absolute_difference_as_percent_of_the_mean_size": 11.8, "mean_absolute_difference_in_changes_between_members_as_percent_of_their_mean_size": null}, "LDA against r²SCAN+rVV10": {"on_each_member's_sign": {"agree": 3, "disagree": 0}, "on_each_pair's_order": {"agree": 0, "disagree": 0, "too_close_to_tell": 3}, "mean_difference": -0.142, "mean_absolute_difference_as_percent_of_the_mean_size": 15.8, "mean_absolute_difference_in_changes_between_members_as_percent_of_their_mean_size": null}, "one-shot HSE06 against r²SCAN+rVV10": {"on_each_member's_sign": {"agree": 3, "disagree": 0}, "on_each_pair's_order": {"agree": 0, "disagree": 0, "too_close_to_tell": 3}, "mean_difference": -0.0807, "mean_absolute_difference_as_percent_of_the_mean_size": 9.0, "mean_absolute_difference_in_changes_between_members_as_percent_of_their_mean_size": null}, "HSE06 against r²SCAN+rVV10": {"on_each_member's_sign": {"agree": 3, "disagree": 0}, "on_each_pair's_order": {"agree": 0, "disagree": 0, "too_close_to_tell": 3}, "mean_difference": -0.081, "mean_absolute_difference_as_percent_of_the_mean_size": 9.0, "mean_absolute_difference_in_changes_between_members_as_percent_of_their_mean_size": null}}}, {"quantity": "the mean surface stress, in N/m", "methods_and_checks": ["Single points, in VASP unless another code is named, on r²SCAN+rVV10 structures that the learned potential PET-MAD searched, at 0 K with static nuclei. One-shot HSE06 is HSE06's energy and levels on r²SCAN+rVV10's orbitals, without self-consistency. It hasn't been checked against measurements. A search with twice the effort, from another seed, found a lower form, by over 0.02 J/m², in 3 of 34 films with an ending or moved ions that keep their phase. The largest gain was 0.09 J/m², or 8% of their mean surface energy. The records give the forms so found, but a film with no such start may have missed as much."], "members": [{"member": "HfO2", "note": "A film that we count as having left this phase is 0.53 J/m² lower in r²SCAN+rVV10. Any faces with which it leaves its phase are passed over, so its faces needn't be those that it has at other thicknesses.", "r²SCAN+rVV10": 0.47}, {"member": "ZrO2", "note": "A film that we count as having left this phase is 0.33 J/m² lower in r²SCAN+rVV10. Any faces with which it leaves its phase are passed over, so its faces needn't be those that it has at other thicknesses. The bare film that its change counts from is only metastable, 0.54 J/m² over one that has left the phase, in r²SCAN+rVV10.", "r²SCAN+rVV10": 0.59}, {"member": "Hf0.5Zr0.5O2", "note": "A film that we count as having left this phase is 0.40 J/m² lower in r²SCAN+rVV10. Any faces with which it leaves its phase are passed over, so its faces needn't be those that it has at other thicknesses. The bare film that its change counts from is only metastable, 0.64 J/m² over one that has left the phase, in r²SCAN+rVV10.", "r²SCAN+rVV10": -0.04}]}]}